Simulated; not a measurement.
{"material": "amorphous Zn₅₃Ga₃₅Hf₁₂ oxide", "family": "amorphous oxide semiconductors", "design": {"base": "Zn", "second": "Hf", "second_percent": 12, "third": "Ga", "third_percent": 35, "fourth": null, "fourth_percent": 0}, "nominal_atomic_percent": {"Ga": 15.25, "Hf": 5.23, "O": 56.43, "Zn": 23.09}, "method": "One cell of this glass, which learned potentials quenched from the melt and DFT then relaxed. One cell's values scatter about the glass's. Springs kept the hot anions from pairing. So fast a quench leaves more disorder than a real glass has, and the composition may really crystallise or unmix. VASP then calculated the cells in r²SCAN+rVV10 at one k-point, without spin. A cell counts as relaxed if no force is over 0.15 eV/Å. A learned potential proposes how the ions follow a strain or a field, and directions in which it slides are pinned. That can leave one cell's modulus a fifth too high. The moduli are Voigt's averages, an upper bound. Neighbours are counted within 1.32 times the cation's usual distance to its three nearest anions, and their means are over the cations. The mean bond length averages each kind of bond's median. The formation energy is from the elements' crystals and molecules, whose runs had their own cutoff and k-meshes, with no correction. The electrons' responses are plain r²SCAN's. ε∞ is from our DFT code, by perturbation theory on a 3×3×3 mesh, with the cells as VASP had relaxed them. The ions' part of κ is VASP's, with Born charges from a finite field at one k-point. The spectrum is VASP's, of independent electrons on a 3×3×3 mesh, with the empty bands raised by HSE06's shift. Tauc's line is fitted where α is 30,000 to 200,000 per cm, and no gap is given where it ends well below the cells' lowest transitions. The index is at 633 nm, from our DFT code's ε∞, with that spectrum's dispersion.", "check_against_measurements": {"summary": "Against measurements on dense films and bulk glasses of oxides and oxynitrides, this method's mean error, and its root-mean-square error in a change, were: density 1% low and 5% (45 cases); Young's modulus 18% low and 21% (29 cases); index 1% high and 3% (34 cases); dielectric constant κ 3% low and 37% (76 cases); Tauc gap 13% low and 23% (31 cases, and 1 with no value). Over amorphous materials of all sorts, they were 1% high and 2% for 50 bond lengths, and 1% high and 13% for 53 coordination numbers. No formation energy or thermal conductivity was compared. Those cases had ε∞ from VASP's finite field at one k-point, so the index and κ with our DFT code's ε∞ haven't been compared with measurements.", "properties": {"density": {"bar": "met", "least_change_taken_as_resolved": "12%"}, "Young's modulus": {"bar": "missed, with an error in a change of 21% (23% among films), against a bar of 11% and 64% for predicting no change", "least_change_taken_as_resolved": "26%"}, "refractive index": {"bar": "missed, with an error in a change of 4.1% among films, against a bar of 3.5% and 19% for predicting no change", "least_change_taken_as_resolved": "7%"}, "dielectric constant κ": {"bar": "missed, with an error in a change of 37% (45% among films), against a bar of 15% and 90% for predicting no change", "least_change_taken_as_resolved": "57%"}, "mean bond length": {"bar": "missed, with an error in a change of 2.7% among films, against a bar of 2% and 22% for predicting no change", "least_change_taken_as_resolved": "4%"}, "mean coordination number": {"bar": "missed, with an error in a change of 13% (15% among films), against a bar of 10% and 69% for predicting no change", "least_change_taken_as_resolved": "17%"}}}, "atoms_in_the_cell": {"Ga": 16, "Hf": 5, "O": 58, "Zn": 24}, "density_g_per_cm3": 6.05, "youngs_modulus_gpa": 107.862, "mean_coordination": 4.511, "mean_bond_length_angstrom": 1.967, "formation_energy_ev_per_atom": -2.036, "static_dielectric_constant": 14.031, "refractive_index": 2.018, "bulk_modulus_gpa": 117.173, "shear_modulus_gpa": 40.05, "electronic_dielectric_constant": 3.932, "hse06_gap_between_levels_at_gamma_ev": 3.246, "failures": [], "structure_from_the_learned_potential": {"cubic_cell_side_angstrom": 10.786, "positions_angstrom": {"Ga": [[6.36, 3.688, 2.249], [0.784, 4.765, 0.893], [7.461, 1.495, 0.528], [2.307, 1.342, 4.205], [10.003, 2.371, 1.399], [5.336, 1.174, 4.067], [0.339, 2.648, 6.263], [1.493, 9.958, 8.988], [7.216, 8.843, 0.605], [7.355, 9.223, 8.195], [10.135, 4.805, 8.727], [2.113, 7.67, 3.58], [0.573, 10.19, 6.048], [6.444, 9.225, 5.242], [7.126, 6.62, 3.203], [9.615, 7.217, 1.61]], "Hf": [[6.9, 3.615, 8.563], [1.761, 2.881, 9.393], [0.571, 6.655, 5.954], [4.288, 8.942, 9.93], [9.625, 1.092, 8.661]], "O": [[6.445, 7.79, 1.919], [2.527, 1.403, 2.41], [10.405, 0.88, 6.628], [1.185, 6.119, 4.012], [6.299, 2.344, 10.239], [3.613, 7.068, 0.164], [7.417, 7.693, 4.706], [3.854, 1.133, 5.204], [1.23, 10.658, 4.438], [0.885, 5.037, 9.748], [5.107, 4.555, 1.166], [5.104, 8.081, 6.03], [7.974, 1.956, 7.931], [1.837, 8.854, 2.251], [4.667, 9.841, 0.935], [7.466, 10.552, 1.184], [3.215, 4.349, 9.103], [4.252, 10.581, 8.643], [9.669, 8.751, 2.655], [3.212, 1.959, 10.558], [6.621, 2.087, 5.083], [7.911, 2.719, 1.879], [10.535, 3.96, 2.365], [9.035, 9.876, 8.671], [10.496, 8.586, 6.012], [10.612, 3.112, 8.093], [7.327, 4.58, 6.855], [6.629, 10.181, 6.843], [3.752, 7.577, 8.376], [4.631, 5.144, 6.151], [0.938, 8.178, 9.193], [0.446, 6.599, 1.087], [8.276, 10.392, 4.635], [1.595, 2.932, 4.859], [8.639, 7.693, 10.771], [5.557, 10.126, 3.889], [6.351, 8.932, 9.753], [2.447, 4.569, 1.835], [2.437, 9.711, 10.528], [6.425, 4.938, 3.658], [9.147, 1.609, 10.555], [8.636, 5.938, 2.455], [10.121, 0.856, 2.402], [7.424, 7.418, 7.821], [2.32, 7.833, 5.438], [2.059, 10.091, 7.197], [9.61, 6.052, 5.136], [9.625, 3.078, 5.156], [0.609, 2.942, 0.277], [1.711, 5.43, 6.985], [9.999, 6.387, 7.776], [0.788, 0.832, 9.236], [5.172, 2.288, 2.621], [3.948, 7.229, 3.254], [5.214, 2.555, 7.751], [8.495, 4.617, 9.522], [5.962, 5.473, 9.097], [2.225, 2.415, 7.389]], "Zn": [[4.138, 6.622, 5.089], [4.46, 5.242, 10.225], [1.748, 7.903, 0.442], [9.433, 4.599, 3.861], [3.445, 8.751, 6.794], [3.091, 0.248, 1.03], [3.567, 2.921, 1.538], [3.892, 5.953, 1.818], [8.656, 1.465, 5.049], [4.88, 8.884, 2.552], [8.296, 6.212, 6.516], [6.168, 4.047, 5.421], [2.196, 6.278, 8.737], [3.456, 0.921, 7.116], [5.434, 6.616, 7.517], [9.854, 8.026, 8.915], [1.414, 4.255, 3.513], [6.423, 1.288, 6.881], [8.56, 10.531, 2.746], [7.627, 6.388, 9.607], [3.299, 4.079, 7.074], [4.75, 1.521, 9.469], [9.209, 8.516, 4.571], [0.539, 10.199, 2.631]]}}, "structure_relaxed_by_dft": {"cubic_cell_side_angstrom": 10.733, "positions_angstrom": {"Ga": [[6.348, 3.711, 2.229], [0.793, 4.73, 0.901], [7.39, 1.493, 0.567], [2.302, 1.257, 4.178], [9.928, 2.359, 1.42], [5.334, 1.165, 4.035], [0.381, 2.667, 6.243], [1.378, 9.879, 8.937], [7.096, 8.806, 0.667], [7.308, 9.26, 8.208], [10.095, 4.763, 8.709], [2.052, 7.622, 3.498], [0.532, 10.127, 6.022], [6.46, 9.195, 5.241], [7.039, 6.577, 3.209], [9.52, 7.162, 1.612]], "Hf": [[6.882, 3.669, 8.541], [1.765, 2.85, 9.358], [0.653, 6.552, 5.887], [4.229, 8.868, 9.86], [9.571, 1.16, 8.634]], "O": [[6.316, 7.745, 1.97], [2.509, 1.371, 2.386], [10.322, 0.903, 6.554], [1.261, 6.005, 3.975], [6.271, 2.369, 10.177], [3.577, 7.028, 0.143], [7.346, 7.595, 4.75], [3.856, 1.093, 5.19], [1.225, 10.514, 4.405], [0.914, 5.017, 9.707], [5.143, 4.584, 1.117], [5.086, 8.005, 6.039], [7.931, 2.038, 7.859], [1.811, 8.822, 2.177], [4.627, 9.778, 0.907], [7.376, 10.514, 1.255], [3.24, 4.302, 9.063], [4.253, 10.528, 8.595], [9.623, 8.681, 2.708], [3.199, 1.911, 10.508], [6.635, 2.061, 5.051], [7.892, 2.732, 1.893], [10.508, 3.93, 2.371], [8.977, 9.964, 8.591], [10.414, 8.503, 6.177], [10.584, 3.081, 8.082], [7.29, 4.612, 6.817], [6.501, 10.154, 6.856], [3.653, 7.531, 8.314], [4.615, 5.098, 6.09], [0.777, 8.124, 9.092], [0.435, 6.551, 1.142], [8.241, 10.269, 4.716], [1.626, 2.858, 4.829], [8.507, 7.687, 0.113], [5.542, 10.063, 3.877], [6.286, 8.837, 9.709], [2.48, 4.518, 1.794], [2.381, 9.618, 10.434], [6.304, 4.92, 3.663], [9.069, 1.609, 10.526], [8.524, 5.849, 2.428], [10.03, 0.85, 2.451], [7.808, 7.519, 7.836], [2.258, 7.831, 5.374], [2.026, 10.041, 7.167], [9.591, 6.187, 4.967], [9.595, 3.131, 5.166], [0.582, 2.915, 0.262], [1.804, 5.312, 6.876], [10.053, 6.145, 7.536], [0.774, 0.841, 9.208], [5.171, 2.279, 2.583], [3.886, 7.199, 3.235], [5.174, 2.633, 7.695], [8.459, 4.627, 9.521], [5.973, 5.584, 9.009], [2.211, 2.358, 7.361]], "Zn": [[4.107, 6.562, 5.028], [4.466, 5.261, 10.148], [1.649, 7.837, 0.36], [9.396, 4.597, 3.833], [3.403, 8.711, 6.723], [3.023, 0.213, 0.991], [3.58, 2.88, 1.507], [3.898, 5.93, 1.803], [8.667, 1.444, 5.128], [4.774, 8.869, 2.564], [8.265, 6.188, 6.396], [6.155, 3.995, 5.395], [2.197, 6.172, 8.654], [3.423, 0.849, 7.089], [5.295, 6.531, 7.44], [9.806, 8.05, 8.221], [1.466, 4.149, 3.472], [6.367, 1.314, 6.867], [8.482, 10.445, 2.82], [7.658, 6.454, 9.593], [3.381, 3.948, 7.037], [4.733, 1.535, 9.393], [9.199, 8.313, 4.594], [0.484, 10.124, 2.591]]}}, "run_times": ["r²SCAN response to a field in our DFT code, 4 runs (99 to 103 atoms): 30 to 40 s each on one H100."]}